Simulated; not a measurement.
{"formula": "BaSr2H6", "space_group": "Immm", "property": "band gap", "method": {"name": "HSE06, without phonons or spin–orbit coupling, but for the values that name the coupling", "program": "dft", "known_error": "In our tests on 150 semiconductors to which it gave 1 to 4 eV, HSE06 missed the measured gap by 0.3 eV on average, and was up to about 1 eV too narrow in ionic ones."}, "notes": ["HSE06's band edges were sought on its k-mesh, at points where the ground state's bands lie at or near their edges, and where its own levels pointed to a narrower gap. So a place that symmetry doesn't fix is usually taken from those bands, and is only rough.", "Coordinates of k are in the reciprocal axes of the conventional cell."], "structure": {"cell": {"a": 4.251, "b": 6.04, "c": 12.721}, "sites": [["Ba", "2a", 0, 0, 0], ["Sr", "4i", 0, 0, 0.3315], ["H", "4h", 0, 0.2328, 0.5], ["H", "8l", 0, 0.2584, 0.1727]], "relaxed_in": "r²SCAN", "starting_structure": "a calculated one from the Alexandria database"}, "values": {"band_gap_eV": 1.93, "gap_type": "indirect", "valence_top_at": "Γ", "conduction_bottom_at": "zone-boundary point k = (0.5, 0, 0.5)", "least_direct_gap_eV": 2.69, "least_direct_gap_at": "near k = (0, 0, 0.33)", "band_gap_with_spin_orbit_eV": 1.93}, "ground_state": {"method": "r²SCAN", "program": "dft", "energy_above_hull_meV_per_atom": 43, "band_gap_eV": 1.37, "magnetic_order": "none"}, "notes_on_the_results": {"notes": ["Spin–orbit coupling doesn't change the gap in r²SCAN on this structure, and so is taken not to change HSE06's."]}, "run_times": {"this_property": ["HSE06 single point with band energies (9 atoms, 135 k-points, bands at 3 k-points): 12 s on 16 vCPUs (Intel Xeon).", "r²SCAN+SOC single point with band energies (9 atoms, 72 k-points, with a search for the band edges over many further k-points): 13 s on 16 vCPUs (Intel Xeon).", "Together these used 6.7 vCPU-minutes.", "Of these, the runs added for a study of the band edges with spin–orbit coupling (methods run: r²SCAN+SOC) used 3.5 vCPU-minutes.", "A calculation may also rest on runs that weren't added for it."]}}